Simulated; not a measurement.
{"formula": "Ba2SeS", "space_group": "R-3m", "property": "self-trapping of a carrier as a small polaron", "of": {"carrier": "electron"}, "method": {"name": "r²SCAN+rVV10 supercell at one k-point, searched from several distortions in PBEsol, with the carrier's self-interaction avoided by taking its energy from an orbital of the distorted, neutral cell and its forces from a run with a twentieth of it", "program": "VASP 6.6.1, with our DFT code for the permittivities", "known_error": "In 34 cases in oxides and halides, of which only three were free holes, it agreed with measurement on whether a carrier traps itself."}, "notes": ["A starting distortion around a single atom was calculated for Ba, and for no other element.", "The remaining notes are on the crystal's structure and ground state.", "The gap in r²SCAN+rVV10 is typically 20 to 30% too narrow, by our tests."], "structure": {"cell": {"a": 4.595, "c": 22.526}, "sites": [["Ba", "6c", 0, 0, 0.2473], ["Se", "3a", 0, 0, 0], ["S", "3b", 0, 0, 0.5]], "relaxed_in": "r²SCAN+rVV10", "starting_structure": "a calculated one from the Alexandria database"}, "values": {"trapping_energy_eV": 0.0}, "ground_state": {"method": "r²SCAN+rVV10", "program": "our DFT code", "energy_above_hull_meV_per_atom": 4, "magnetic_order": "none"}, "notes_on_the_results": {"notes": ["The supercell has 48 atoms, and its images lie 12.2 Å apart. In that cell, at one mean-value k-point, away from Γ, VASP relaxed one starting distortion with PBEsol, in which it never bound the electron, and then that one with r²SCAN+rVV10. In r²SCAN+rVV10, at that k-point, the undistorted cell's lowest empty orbital is 89% on Ba and 7% on Se, counting only what lies within spheres about the atoms, which would miss much of it if it is s-like.", "No self-trapped electron was found. From the likeliest starting structure it spread too far to count as localised in both functionals, even when the forces that it exerts on the atoms were artificially increased. So the trapping energy is given as 0. A large polaron, wider than the cell, isn't ruled out."]}, "run_times": {"this_property": ["Our DFT code, r²SCAN single point, 2 runs (4 atoms): 4 s (64 k-points) and 5 s (256 k-points) on 4 vCPUs (AMD EPYC).", "Our DFT code, r²SCAN single point with band energies, 2 runs (4 atoms, 64 k-points): 5 s (bands at 9 k-points) and 6 s (bands at 48 k-points) on 4 vCPUs (AMD EPYC).", "Our DFT code, r²SCAN DFPT Γ-point phonons, permittivity and Born charges with their ground state (4 atoms, 108 k-points, further k-points of its own for the field's response): 57 s on 4 vCPUs (Intel Xeon)."]}}